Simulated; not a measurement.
{"formula": "CsRb2CaF5", "space_group": "Immm", "property": "orbital make-up of the electronic states", "method": {"name": "r²SCAN, with Löwdin's projections of the states", "program": "our DFT code", "known_error": "In our tests on 61 crystals, our DFT code and VASP agreed within 0.05 eV on a centre and 1 point on a share nine times in ten, but another choice of orbitals often changes a share by 10 to 60% of itself, and typically moves a centre by 0.1 eV, or by 0.3 for an early metal's d and 0.7 for a metal's p."}, "notes": ["Our DFT code projects the states on free atoms' orbitals, made orthogonal by Löwdin's method, and our own script averages over energy, so counts and shares are approximate.", "A shell's centre is the mean energy of the middle 80% of its filled states, over all its element's atoms, and its marks are the means around their 10% and 90% points. Its count includes its share of the bonds, so a formally empty shell has one too.", "What a shell has below the lowest energy that is counted, as in the 2s bands of N, O and F, is left out, so its count can be short.", "Energies are from the valence-band top, and states are counted down to −12 eV, or −17 for Cs 5p and Rb 4p. A shell may have gaps between its marks, so its centre is a mean and needn't be a level. Weight in a distant band can pull a mark far out, and the centre too.", "The shares of the highest filled and the lowest empty state are means over any states that are degenerate with them. Those within 0.3 eV can differ, since a flatter band nearby can outweigh that state.", "The empty d shell of Ca is projected on for the shares, and not for the counts.", "The empty d shell of Cs isn't projected on, so the other atoms' shares take in part of that weight.", "The d shell of Ca is wide enough to take in part of the neighbours' states, so its weight in the filled states can be too high.", "These states are calculated without spin–orbit coupling, which would split Cs 5p and Rb 4p.", "The remaining notes are on the crystal's structure and ground state.", "The gap of a halide in r²SCAN is typically 25 to 35% too narrow, by our tests."], "caution": "Some of these results are doubtful; see the notes after them.", "structure": {"cell": {"a": 4.401, "b": 6.581, "c": 13.166}, "sites": [["Cs", "2a", 0, 0, 0], ["Rb", "4j", 0.5, 0, 0.2844], ["Ca", "2c", 0.5, 0.5, 0], ["F", "2d", 0.5, 0, 0.5], ["F", "8l", 0, 0.2341, 0.3751]], "relaxed_in": "r²SCAN", "starting_structure": "a calculated one from the Alexandria database"}, "values": {"filled_shells": {"Cs 5p": {"electrons_per_atom": 5.9, "centre_eV": -5.06, "lower_mark_eV": -5.2, "upper_mark_eV": -4.7}, "Rb 4p": {"electrons_per_atom": 6.0, "centre_eV": -7.25, "lower_mark_eV": -7.4, "upper_mark_eV": -7.1}, "F 2p": {"electrons_per_atom": 5.8, "centre_eV": -0.58, "lower_mark_eV": -1.4, "upper_mark_eV": -0.1}}, "shares_within_0.3_eV_of_the_valence_band_top_percent": {"F 2p": 97, "the rest": 3}, "shares_within_0.3_eV_of_the_conduction_band_bottom_percent": {"F 2p": 2, "the rest": 98}, "shares_of_the_highest_filled_state_percent": {"F 2p": 98, "the rest": 2}, "shares_of_the_lowest_empty_state_percent": {"F 2p": 1, "the rest": 99}}, "ground_state": {"method": "r²SCAN", "program": "our DFT code", "energy_above_hull_meV_per_atom": 16, "magnetic_order": "none"}, "notes_on_the_results": {"notes": ["The highest energy at which Cs 5p holds most of the states is −4.73 eV, and the next band begins 2.65 eV above that. The highest energy at which Rb 4p holds most of the states is −7.03 eV, and the next band begins 1.80 eV above that.", "The rest of the states lies in shells that aren't named, such as most elements' outer s, or in no orbital, as between the atoms. At the conduction-band bottom it is so large that the named shells are a poor description. Most metals' empty p shells aren't projected on, so their neighbours' counts and shares take in part of that weight."]}, "run_times": {"this_property": ["Our DFT code, r²SCAN single point with density of states, 2 runs (9 atoms, 6×6×6 k-mesh, 13×13×13 k-mesh for the density of states): 25 to 26 s each on 16 vCPUs (Intel Xeon).", "Of these, the runs added for the analysis of the shells (methods run: r²SCAN) used 6.7 vCPU-minutes.", "Of these, the runs added for the analysis of the band edges (methods run: r²SCAN) used 6.9 vCPU-minutes.", "A calculation may also rest on runs that weren't added for it."]}}